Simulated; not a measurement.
{"formula": "Ca2Ag5Ga5", "space_group": "Pmmm", "property": "relaxed structure and formation energy", "method": {"name": "r²SCAN", "program": "dft", "known_error": "On alloys and other crystals with few anions or none in our tests, it missed measured formation enthalpies by 0.05 eV per atom and volumes by 1.5% on average. Its competing phases and elements may have used any of our builds. Put on one zero, their energies agreed within 0.13 meV per atom in nine of ten, but about one magnetic run in fifty ended in another state."}, "notes": ["A learned potential took the relaxation's first steps, and DFT finished it. No distortion of lower symmetry was looked for, except any that an order of spins or orbitals brings, so the crystal may be unstable against one.", "The hull is built from a list of measured and predicted phases of these elements, in the same method. Most of those were relaxed by a learned potential and then loosely by DFT, which in a few left the potential's cell as it was.", "In our tests the cohesive energies of 22 transition metals missed by 0.4 eV per atom on average, and a compound carries its elements' errors in proportion.", "The states at the Fermi level are averaged over about 0.1 eV.", "A label such as Ca1 counts that element's sites, in the structure's order.", "The formation energy is relative to fcc Ca, fcc Ag and α-Ga.", "Our list of phases has no other structure of this formula, so none was compared."], "structure": {"cell": {"a": 4.455, "b": 5.412, "c": 9.604}, "sites": [["Ca", "1a", 0, 0, 0], ["Ca", "1g", 0, 0.5, 0.5], ["Ag", "1d", 0.5, 0, 0.5], ["Ag", "2q", 0, 0, 0.321], ["Ag", "2r", 0, 0.5, 0.164], ["Ga", "1f", 0.5, 0.5, 0], ["Ga", "4v", 0.5, 0.253, 0.2531]], "relaxed_in": "r²SCAN", "before_relaxation": {"source": "a calculated one from the Alexandria database", "space_group": "Pmmm", "cell": {"a": 4.509, "b": 5.486, "c": 9.696}, "sites": [["Ca", "1a", 0, 0, 0], ["Ca", "1g", 0, 0.5, 0.5], ["Ag", "1d", 0.5, 0, 0.5], ["Ag", "2q", 0, 0, 0.322], ["Ag", "2r", 0, 0.5, 0.1652], ["Ga", "1f", 0.5, 0.5, 0], ["Ga", "4v", 0.5, 0.2519, 0.2517]]}}, "values": {"formation_energy_eV_per_atom": -0.263, "energy_above_hull_meV_per_atom": 62, "cohesive_energy_eV_per_atom": 2.99, "band_gap_eV": 0.0, "states_at_fermi_level_per_eV_per_atom": 0.31, "unenhanced_sommerfeld_coefficient_mJ_per_K2_per_mol_of_atoms": 0.74, "density_g_per_cm3": 6.94, "volume_Å3_per_atom": 19.3, "magnetic_order": "none", "dimensions_of_bonding": 3, "is_polar": false, "nearest_neighbours_Å": {"Ga–Ga": 2.67, "Ag–Ga": 2.69, "Ca–Ag": 3.08}, "neighbours": {"Ca1": "6 Ag (2 at 3.08 and 4 at 3.13 Å) and 12 Ga (4 at 3.50 and 8 at 3.57 Å)", "Ca2": "10 Ag (4 at 3.21, 2 at 3.23 and 4 at 3.50 Å) and 8 Ga at 3.52 Å", "Ag1": "4 Ga at 2.74 Å, 4 Ag at 2.81 Å and 4 Ca at 3.50 Å [distorted icosahedron]", "Ag2": "4 Ga at 2.69 Å, 5 Ag (2 at 2.81, 2 at 3.10 and 1 at 3.44 Å) and 3 Ca (1 at 3.08 and 2 at 3.21 Å)", "Ag3": "6 Ga (2 at 2.73 and 4 at 2.74 Å), 3 Ag (2 at 3.10 and 1 at 3.15 Å) and 3 Ca (2 at 3.13 and 1 at 3.23 Å)", "Ga1": "4 Ag at 2.73 Å, 4 Ga at 2.77 Å and 4 Ca at 3.50 Å [distorted icosahedron]", "Ga2": "3 Ga (1 at 2.67, 1 at 2.74 and 1 at 2.77 Å), 5 Ag (2 at 2.69 and 3 at 2.74 Å) and 4 Ca (2 at 3.52 and 2 at 3.57 Å) [distorted icosahedron]"}, "lowest_mixture_of_other_formulas": [{"formula": "Ca3Ag3Ga8", "space_group": "Immm", "share_of_atoms": 0.583, "formation_energy_eV_per_atom": -0.429, "structure_is_from": "OQMD"}, {"formula": "Ag", "share_of_atoms": 0.292}, {"formula": "CaGa2", "space_group": "P6_3/mmc", "share_of_atoms": 0.125, "formation_energy_eV_per_atom": -0.601, "structure_is_from": "the Materials Project"}], "energy_above_that_mixture_meV_per_atom": 62}, "notes_on_the_results": {"notes": ["No lower state came from starting with parallel spins."]}, "run_times": {"relaxation_and_ground_state": ["The learned potential PET-MAD, first guess at the structure, which DFT may not use (12 atoms): 11 s on 4 vCPUs (Intel Xeon).", "r²SCAN single point, 4 runs (12 atoms): from 11 s (48 k-points, spin-polarised) to 22 s (144 k-points, spin-polarised, light settings) on 4 vCPUs (AMD EPYC), summing to 67 s.", "r²SCAN single point (12 atoms, 392 k-points): 11 s on 16 vCPUs (AMD EPYC).", "r²SCAN relaxation, 2 runs (12 atoms): 13 s (180 k-points, 5 steps) and 15 s (392 k-points, 4 steps) on 16 vCPUs (AMD EPYC).", "r²SCAN single point with band energies (12 atoms, 180 k-points, bands at 192 k-points): 13 s on 16 vCPUs (AMD EPYC).", "Together these used 19 vCPU-minutes."]}}